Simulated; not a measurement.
{"formula": "Ba3Ni2Sb4", "space_group": "C2/m", "property": "Mössbauer parameters", "of": {"nucleus": "121Sb"}, "method": {"name": "r²SCAN+rVV10", "program": "dft", "known_error": "In our tests its isomer shifts missed 16 measured ones by 0.5 mm/s on average, and its quadrupole couplings missed 83 measured ones of various elements, three of them Sb's, by 10% in the median."}, "notes": ["The parameters are for atoms at rest. Velocities are for the γ ray of 37.13 keV. The coupling is eQVzz, for the ground level's tabulated quadrupole moment Q of −543 mb (Stone, IAEA, INDC(NDS)-0833, 2021). A site's number counts its element's sites in the structure's order.", "The isomer shift is against InSb, from the density at the nucleus by a straight line that is fitted to the measured shifts of 16 sites. In our tests that line put InSb itself at +0.47 mm/s, and not at zero. How well it ranks similar crystals hasn't been tested.", "Spin–orbit coupling is left out, which can move the gradients at and beside Sb. In our tests it moved some heavy elements' by next to nothing, and Bi's in Bi₂Se₃ by over half.", "Where the asymmetry is near 1, the signs and Vzz's axis say little."], "values": {"sites": {"Sb1": {"isomer_shift_mm_per_s": 0.8, "quadrupole_coupling_mm_per_s": -6.5, "Vzz_1e21_V_per_m2": 14.8, "asymmetry": 0.88, "Vzz_axis": "at 80° to its shortest bond (to Ni)"}, "Sb2": {"isomer_shift_mm_per_s": 0.41, "quadrupole_coupling_mm_per_s": -12.59, "Vzz_1e21_V_per_m2": 28.7, "asymmetry": 0.23, "Vzz_axis": "towards a neighbouring Sb"}}, "mean_isomer_shift_mm_per_s": 0.6}, "structure": {"cell": {"a": 17.739, "b": 4.534, "c": 7.761, "beta": 114.23}, "sites": [["Ba", "2a", 0, 0, 0], ["Ba", "4i", 0.1468, 0, 0.5945], ["Ni", "4i", 0.3355, 0, 0.0438], ["Sb", "4i", 0.207, 0, 0.1161], ["Sb", "4i", 0.48, 0, 0.3039]], "relaxed_in": "r²SCAN+rVV10", "starting_structure": "a calculated one from the Alexandria database"}, "ground_state": {"method": "r²SCAN+rVV10", "program": "dft", "energy_above_hull_meV_per_atom": 114, "magnetic_order": "none"}, "notes_on_the_results": {"notes": ["By Löwdin's projections, Sb1's valence shell holds 1.60 s and 3.73 p electrons, of which the p orbital along the axis of Vzz holds 1.17 electrons, and the two across it 1.28 each on average; Sb2's valence shell holds 1.55 s and 3.65 p electrons, of which the p orbital along the axis of Vzz holds 1.00 electrons, and the two across it 1.32 each on average. These counts move charge from anions to cations, so they compare only between sites with like neighbours, and to about 0.03 electron. In our tests such counts followed large changes of a gradient, but not always those of about 10%. In a few test crystals an s electron was worth about −19 mm/s of shift, and a p electron +1."]}, "run_times": {"this_property": ["r²SCAN+rVV10 single point with electric field gradients, 2 runs (9 atoms): 27 s (640 k-points) and 72 s (1,536 k-points) on 16 vCPUs (Intel Xeon).", "r²SCAN+rVV10 single point (9 atoms, 405 k-points): 40 s on 16 vCPUs (Intel Xeon).", "Together these used 37 vCPU-minutes."]}}